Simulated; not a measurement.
{"formula": "Y4MgAg5", "space_group": "P4/mmm", "property": "optical response and colour of a metal", "method": {"name": "r²SCAN", "program": "dft", "known_error": "In our tests on 21 metals, its reflectance near 633 nm missed the measured one by 4 percentage points in the median, but by 19 to 28 in copper, TiN and AuAl₂, and in an earlier test by 38 in VN."}, "notes": ["The spectrum is that of independent particles, without local fields or spin–orbit coupling. The free electrons' damping isn't calculated, but taken as 0.1 eV. The transitions between bands are smeared by 0.1 eV, and their lifetimes, which would smooth peaks and dips, are left out.", "A reflectance is a flat surface's at normal incidence, and the colour is that of its mirror reflection in daylight. They and ε are means over polarisations. The film is free-standing and has that mean ε, and the sunlight is AM1.5G. The sphere is far smaller than the wavelength, and a value for a range is a mean over photon energy.", "r²SCAN puts the filled d bands of Ag too high, so any transitions from them begin too low, in a true metal by some tenths of an eV.", "The lowest plasmon is taken as the first energy at which ε₁ rises through zero with an ε₂ under 2, or under 5 if that zero is sharp. The strongest peak of energy loss can lie far higher. Over 8 eV ε₁ often grazes zero, so the plasmon can be many eV wide, and another zero could have counted. Its energy hasn't been tested against measurement."], "structure": {"cell": {"a": 3.576, "c": 17.826}, "sites": [["Y", "2g", 0, 0, 0.1904], ["Y", "2g", 0, 0, 0.3967], ["Mg", "1a", 0, 0, 0], ["Ag", "1d", 0.5, 0.5, 0.5], ["Ag", "2h", 0.5, 0.5, 0.0866], ["Ag", "2h", 0.5, 0.5, 0.2935]], "relaxed_in": "r²SCAN", "starting_structure": "a calculated one from the Alexandria database"}, "values": {"unscreened_plasma_energy_of_free_electrons_eV": 4.51, "least_unscreened_plasma_energy_over_polarisations_eV": 4.17, "polarisation_of_plasmon_and_onset": "across c", "lowest_plasmon_eV": 11.22, "interband_onset_eV": null, "reflectance_percent": {"450 nm": 46, "550 nm": 53, "633 nm": 57, "650 nm": 58}, "permittivity_at_633_nm": {"ε1": -5.6, "ε2": 10}, "interband_ε2": {"0.5 eV": 79, "0.75 eV": 41, "1 eV": 22, "1.25 eV": 15, "1.5 eV": 11, "2 eV": 9.6, "3 eV": 6.1, "5 eV": 4.7}, "plasmonic_quality_−ε1/ε2_at_633_nm": 0.56, "colour_CIELAB": {"L*": 78, "a*": 1, "b*": 8, "C*": 8}, "sunlight_absorbed_by_an_opaque_piece_percent": 36, "daylight_through_a_10_nm_film_percent": 42, "width_of_hyperbolic_range_eV": 0.0, "absorption_of_a_small_sphere_in_water_um2_per_um3": {"400 to 700 nm": 32, "700 to 1350 nm": 6.7}, "mean_interband_ε2_from_800_to_2500_nm": 29}, "ground_state": {"method": "r²SCAN", "program": "dft", "energy_above_hull_meV_per_atom": 26, "magnetic_order": "none"}, "notes_on_the_results": {"notes": ["The free electrons' plasma energy is 4.51 eV (4.7 across c and 4.2 along c). The plasmon is given for light polarised across c, where the crystal conducts best. That polarisation's ε₁ first rises through zero at 3.35 eV, but with an ε₂ of 6.3 that is too damped to count as a plasmon. The lowest zero that is sharp, or has little loss, is the plasmon at 11.22 eV.", "Up to 8 eV, the mean ε₂ of the transitions between bands has a local peak of 6.3 at 5.8 eV. For light polarised across c, the ε₂ of the transitions between bands is already over 1 at 0.3 eV, the lowest energy that is looked at, so no onset is given. A clear window, in which it stays under 1 just above the plasmon, is looked for only where the plasmon lies under 5 eV.", "At 633 nm, depending on the polarisation, it reflects 55% across c and 61% along c, a contrast of 5 points by the unrounded values.", "Between 0.5 and 5 eV, a small sphere of it in water absorbs with its most prominent peak at 4.96 eV, where its cross-section for each volume is 78 μm² per μm³ and ε is −0.58 + 4.5i for the polarisation that absorbs most. The sphere's plasmon needs ε₁ near −3.5 and a small ε₂.", "From 4.27 eV to 4.97 eV, ε₁ is negative for one polarisation and positive for another, and that is the widest of several such stretches. But to count as hyperbolic it has to be larger in size than ε₂ in both, and no such range is 0.05 eV wide. Within that stretch it comes nearest at 4.68 eV, where ε is −1.0 + 5.6i across c and 0.59 + 5.7i along c."]}, "run_times": {"this_property": ["r²SCAN single point with independent-particle optics (10 atoms, 288 k-points, 162 bands, k·p interpolation between the k-points): 1.9 min on 4 vCPUs (AMD EPYC)."]}}